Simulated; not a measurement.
{"film": "borophosphosilicate glass with three B and two P to 14 Si", "guest": "Ag", "charge": "+1", "method": "Plane-wave PAW DFT in our DFT code, at Γ, in fixed periodic cells with one added atom of the guest. Many starts were proposed by a learned potential, and r²SCAN found every structure here, with a cutoff of 330 eV, coarse grids and a held total spin. Energies are single points at those structures, with a free spin and the program's search for lower electronic states, in r²SCAN, r²SCAN+rVV10 and PBEsol at 570 eV, and in HSE06 and DD-PBE0 at 510 eV. (The cutoffs are smooth, and the program's warnings quote their upper ends, 10% higher.) Another method may prefer another site, spin or path than r²SCAN's. DD-PBE0 is PBE0 with 1/ε∞ of exact exchange, here 0.46. A full shell with a wide gap was tested for a magnetic state only in r²SCAN. There is no spin–orbit coupling, and no thermal or zero-point term. A cell's highest filled and lowest empty Kohn–Sham levels are given where they lie at the guest, shifted for its images, which can put them outside the gap.", "cells": "The film is modelled by 5 periodic cells, with no surface, which were chosen from 12 for a low energy and a wide gap. Each was built from chosen groups, with no dangling bond, by Wooten, Winer and Weaire's bond switching on our own rough springs, at a chosen 2.18 g/cm³, so its chemistry is assumed, and a deposited film has more defects. The learned potential PET-MAD-S 1.6 then relaxed each, with or without a brief anneal, and kept whichever of 40 or more local disturbances lowered it, and r²SCAN+rVV10 relaxed it to zero stress. This record uses 2 of them.", "check_against_measurements": "This film and charge haven't been checked. In the method's main check, which it missed, singly charged ions' barriers in SiO₂ and As₂Se₃ were about a quarter too low. Six looser comparisons were from 56% too low to 31% too high, and four disputed or doubtful measurements were missed by factors of 2 to 9.", "known_errors": "Cells' barriers scatter by a median 21% of their mean. A missed chain leaves a barrier too high, and a missed site too low. Searched twice as hard from another seed, 11 barriers under 2.8 eV moved by a mean of 7% (37% at worst). Higher ones are usually too high: 11 moved by a mean of 12% (39% at worst), mostly downwards. The RPA, at r²SCAN's structures, differed from 113 full shells' barriers by a mean of 4%, and VASP's r²SCAN from 14 barriers by 1%. In cells four times as large, 9 barriers at charge +1 moved by a mean of 1.4%, and 3 other saddles weren't found again. Real films have rarer and deeper traps, and other defects, than a few small cells do.", "film_alone": {"atoms_in_a_cell": {"Si": 28, "B": 6, "P": 4, "O": 75}, "density_g_per_cm3": 2.26, "r²SCAN_permittivity_at_Γ_as_a_median_of_three_cells": {"static": 3.95, "optical": 2.19}, "gap_at_Γ_eV": {"r²SCAN": 5.89, "r²SCAN+rVV10": 5.76, "PBEsol": 5.25, "HSE06": 7.01, "DD-PBE0": 9.91}}, "definitions": "A cell's barrier is the highest top on the lowest chain of hops found that takes the guest from its lowest site to a site at least 10 Å away, and counts from the lowest site. The search, in r²SCAN, pulled the guest from the low sites in many directions, ran elastic bands between some of them, converged the saddles that mattered, and relaxed to both sides of each. The other methods were run only at the first site and r²SCAN's one or two highest tops, so they can miss their own highest. It's that atom's own barrier, with no field and no other defect. The charge is the whole cell's, and the barrier has no correction for its images. The film's strain energy is that of its atoms as they stand, with the guest taken away, over the untouched film. Its lasting change compares the last site with the first, each emptied and relaxed. Two of the film's atoms count as bonded up to 0.33 Å over their covalent radii's sum, unless both are Si, Ge, B or P and they share two or more N, O or C neighbours. A bond is listed as broken or made only if their distance also changes by over 0.5 Å, and a metal's contacts with metals, Si or Ge aren't listed.", "this_charge's_mean_energy_over_the_stablest_at_mid-gap_eV": {"r²SCAN": 0.0, "HSE06": 0.0}, "mean_barrier_eV": {"r²SCAN": 1.31, "r²SCAN+rVV10": 1.31, "PBEsol": 1.29, "HSE06": 1.39, "DD-PBE0": 1.44}, "methods_spread_percent_of_r²SCAN's": 11, "methods_agree_on_the_cells'_order": true, "rates": {"about": "log₁₀ of the rate a second of such a move, from each method's mean barrier, with an assumed prefactor of 10¹³ a second, no field, and the film and the charge unchanged. An error of 0.2 eV is 1.5 powers of ten at 400 °C.", "100 °C": {"r²SCAN": -4.7, "r²SCAN+rVV10": -4.7, "PBEsol": -4.4, "HSE06": -5.8, "DD-PBE0": -6.4, "r²SCAN's_slowest_and_fastest_cells": [-4.8, -4.7]}, "400 °C": {"r²SCAN": 3.2, "r²SCAN+rVV10": 3.2, "PBEsol": 3.3, "HSE06": 2.6, "DD-PBE0": 2.2, "r²SCAN's_slowest_and_fastest_cells": [3.2, 3.2]}}, "by_cell": {"cell 1": {"search": "116 pulls and 14 bands met 32 sites and 8 converged saddles, in 5,722 force calls, of which the last 3,665 gained little or nothing.", "barrier_eV": {"r²SCAN": 1.31, "r²SCAN+rVV10": 1.32, "PBEsol": 1.3, "HSE06": 1.43, "DD-PBE0": 1.43, "RPA on r²SCAN's orbitals, at Γ only, with a screening cutoff of 400 eV": 1.36}, "r²SCAN": {"lowest_site": {"film's_bonds_changed": "none", "neighbours_Å": "O 2.19, O 2.19", "guest's_Bader_charge_e": 0.78, "cell's_moment_μB": 0, "highest_filled_level": {"over_the_film's_valence_edge_eV": -0.13, "share_on_the_guest": 0.76}, "film's_strain_energy_eV": 0.29, "atoms_within_3.6_Å_of_the_guest_xyz": "O 0.32 -1.94 0.95; O -0.65 1.14 -1.76; O 2.65 0.74 -0.26; O -2.05 -1.70 -1.13; O 0.34 1.72 2.45; O 0.20 -2.14 -2.38; O 2.53 -1.67 -1.43; P 0.12 -3.40 0.83; Si -1.38 -1.97 -2.59; Si 3.46 -0.63 -0.64"}, "highest_top": {"distance_from_the_lowest_site_Å": 4.6, "film's_bonds_changed_since_then": "none", "neighbours_Å": "O 2.44, O 2.69", "guest's_Bader_charge_e": 0.8, "cell's_moment_μB": 0, "lowest_empty_level": {"over_the_film's_valence_edge_eV": 3.25, "share_on_the_guest": 0.57}, "film's_strain_energy_eV": 0.73, "atoms_within_3.6_Å_of_the_guest_xyz": "O -2.02 -0.71 1.17; O -0.13 1.10 2.45; O -1.31 -0.09 -2.44; O -2.94 0.85 -0.54; O 1.88 2.17 -1.21; P -2.99 0.39 0.96; O 2.28 -1.94 -1.07; O 0.26 -3.18 -0.28; Si -2.87 0.02 -1.96; Si 1.03 0.40 3.36; O -2.62 1.66 1.80"}, "hops": [{"top_eV": 1.31, "neighbours_at_the_top_Å": "O 2.44, O 2.69", "next_site_eV": 0.61, "neighbours_there_Å": "O 2.17, O 2.46, O 2.52, O 2.60", "guest_moves_Å": 7.1, "film's_largest_move_Å": 1.2, "lesser_sites_passed": 2}, {"top_eV": 1.29, "neighbours_at_the_top_Å": "O 2.21, O 2.31, O 2.36, O 2.70", "next_site_eV": 0.86, "neighbours_there_Å": "O 2.17, O 2.25, O 2.44, B 2.86", "guest_moves_Å": 4.1, "film's_largest_move_Å": 1.2, "lesser_sites_passed": 1}], "film's_bonds_changed_at_the_end": "none", "lasting_change_in_the_film_eV": 0.0}}, "cell 2": {"search": "154 pulls and 6 bands met 27 sites and 14 converged saddles, in 6,936 force calls, of which the last 3,745 gained little or nothing.", "barrier_eV": {"r²SCAN": 1.31, "r²SCAN+rVV10": 1.3, "PBEsol": 1.28, "HSE06": 1.34, "DD-PBE0": 1.45}, "r²SCAN": {"lowest_site": {"film's_bonds_changed": "none", "neighbours_Å": "O 2.29, O 2.33, O 2.45", "guest's_Bader_charge_e": 0.76, "cell's_moment_μB": 0, "highest_filled_level": {"over_the_film's_valence_edge_eV": -0.18, "share_on_the_guest": 0.7}, "lowest_empty_level": {"over_the_film's_valence_edge_eV": 4.34, "share_on_the_guest": 0.38}, "film's_strain_energy_eV": 0.31, "atoms_within_3.6_Å_of_the_guest_xyz": "O 0.27 2.14 -0.75; O -0.26 -1.04 -2.07; O -1.96 -1.21 0.84; O -0.30 0.49 2.74; O 1.92 0.94 -2.16; O 1.32 -1.51 2.33; P 1.03 2.23 -2.01; Si -3.09 -0.01 0.87; O -2.57 1.21 1.77; O -3.34 0.46 -0.64; Si 0.18 -0.95 3.34; Si -1.40 1.70 2.78; Si -2.30 -2.74 0.37; P 0.49 -1.89 -3.02"}, "highest_top": {"distance_from_the_lowest_site_Å": 8.6, "film's_bonds_changed_since_then": "none", "neighbours_Å": "O 2.36, O 2.39, O 2.65, O 2.68", "guest's_Bader_charge_e": 0.78, "cell's_moment_μB": 0, "lowest_empty_level": {"over_the_film's_valence_edge_eV": 3.34, "share_on_the_guest": 0.51}, "film's_strain_energy_eV": 0.35, "atoms_within_3.6_Å_of_the_guest_xyz": "O 2.01 -1.13 0.50; O -1.35 1.93 -0.45; O -2.08 0.48 1.57; O 1.50 -1.21 -1.85; Si -2.65 1.18 0.22; O 1.78 0.29 2.52; Si 2.85 0.00 1.38; O -3.07 0.04 -0.82; P 2.41 -1.96 -0.79; O 3.05 1.30 0.47; O -0.42 -3.21 0.98; O -2.53 -2.44 -0.39"}, "hops": [{"top_eV": 1.01, "neighbours_at_the_top_Å": "O 2.07, O 2.30, O 2.41, O 2.45", "next_site_eV": 0.59, "neighbours_there_Å": "O 2.19, O 2.35, O 2.38, O 2.69", "guest_moves_Å": 4.2, "film's_largest_move_Å": 0.2}, {"top_eV": 1.17, "neighbours_at_the_top_Å": "O 2.43, O 2.46, O 2.49, O 2.62", "next_site_eV": 1.0, "neighbours_there_Å": "O 2.28, O 2.33, O 2.47, O 2.64", "guest_moves_Å": 4.4, "film's_largest_move_Å": 0.4}, {"top_eV": 1.31, "neighbours_at_the_top_Å": "O 2.36, O 2.39, O 2.65, O 2.68", "next_site_eV": 0.93, "neighbours_there_Å": "O 2.40, O 2.41, O 2.58", "guest_moves_Å": 4.0, "film's_largest_move_Å": 0.3}], "film's_bonds_changed_at_the_end": "none", "lasting_change_in_the_film_eV": 0.0}}}, "run_times": ["further relaxations at one charge, in r²SCAN at the searches' cutoff, in our DFT code, 2 runs (114 atoms): 84 to 119 s each on one H100.", "a stretch of the search for hops, in r²SCAN at the searches' cutoff, in our DFT code, 2 runs (114 atoms): 669 to 778 s each on one H100.", "single points in r²SCAN, with the search for lower states, in our DFT code, 4 runs (113 to 114 atoms): 206 to 660 s each on 8 vCPUs (AMD EPYC 9755).", "single points in r²SCAN, then r²SCAN+rVV10, then PBEsol, with the search for lower states, in our DFT code, 6 runs (114 atoms): 109 to 167 s each on 8 vCPUs (AMD EPYC 9755).", "single points in HSE06, then DD-PBE0, with the search for lower states, in our DFT code, 6 runs (114 atoms): 16 to 30 s each on one H100.", "relaxations of the film with the guest taken out, in r²SCAN at the searches' cutoff, in our DFT code, 2 runs (113 atoms): 234 to 321 s each on 4 vCPUs (AMD EPYC 9755).", "single point with r²SCAN, then the RPA, in our DFT code, 3 runs (114 atoms): 49 to 50 s each on one H100."]}